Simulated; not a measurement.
{"formula": "InAlAs2", "space_group": "I-42d", "property": "point defect", "of": {"defect": "Sn on In's site"}, "method": {"name": "HSE06 supercell at one k-point, with the atoms held where r²SCAN+rVV10 left them after a search in PBEsol, and corrected for its size", "program": "VASP 6.6.1, with our DFT code for the band gap and the permittivities, and pydefect 0.10.1 for the correction", "known_error": "Twenty donors' levels were 0.13 eV from measured ones on average, but the eight deeper than 0.1 eV were 0.3 off and the worst 1.2."}, "notes": ["Charges from +1 to −3 were calculated, in a supercell of 48 atoms whose images lie 11.0 Å apart. There, at one mean-value k-point, away from Γ, VASP relaxed 17 defect structures with PBEsol, and then, with r²SCAN+rVV10, the best at each charge that the defect held. A relaxation stops, often at its first step in the second functional, once it is predicted to gain under 4 meV more in the first or 8 meV in the second, and that gain is counted. One that runs out of steps may have up to 50 meV left. The size correction (after Kumagai and Oba) uses a static permittivity of 12.2 to 12.3 by axis.", "Only the nearest neighbours are listed, so longer bonds may be left out.", "A shallow level's depth isn't the hybrid's own, since the model takes its mass and permittivity from the study in r²SCAN.", "The remaining notes are on the crystal's structure and ground state.", "The gap in r²SCAN+rVV10 is typically 20 to 30% too narrow, by our tests."], "values": {"host_band_gap_eV": 1.64, "stable_charges": [1, 0], "further_charges_may_be_stable": true, "transition_levels": [{"charges": "+1/0", "above_valence_band_eV": 1.64, "below_conduction_band_eV": 0.0, "kind": "shallow donor"}]}, "structure": {"cell": {"a": 5.871, "c": 11.689}, "sites": [["In", "4a", 0, 0, 0], ["Al", "4b", 0, 0, 0.5], ["As", "8d", 0.2761, 0.25, 0.125]], "relaxed_in": "r²SCAN+rVV10", "starting_structure": "a calculated one from the Alexandria database"}, "ground_state": {"method": "r²SCAN+rVV10", "program": "our DFT code", "energy_above_hull_meV_per_atom": 0, "magnetic_order": "none"}, "notes_on_the_results": {"notes": ["VASP then ran HSE06 on four of the defect's structures and on the perfect cell, with the atoms held. Those are the states that were stable in r²SCAN or might become so, and the hybrid hasn't tested any other charge. The valence-band top is the perfect cell's highest level, moved by r²SCAN's step from its k-point to the true top, and the gap of 1.6 eV is HSE06's by our DFT code.", "As the Fermi level rises through the gap, the defect's charge goes from +1 to 0. (+1/0) is shallow: no deeper state of its electron was found, and a hydrogen-like model with a calculated band mass of 0.1 free-electron masses binds it by under 0.01 eV. No negative state was found to be stable in the gap (but no starting structure put a second electron into the first one's distortion).", "Counting from the valence-band top, the study from r²SCAN+rVV10's energies, in the same gap, has (+1/0) at 1.51 eV. That study's energy at a charge of 0 isn't plain r²SCAN's, whose self-interaction tends to spread a carrier. The trapped electron's energy is taken from its orbital, as calculated in the same structure without that carrier. Not all of that study's levels are settled.", "At a charge of +1, it has 4 As at 2.62 Å, where In had 4 As at 2.63 Å.", "The remaining notes are on the crystal's structure and ground state.", "An estimate puts this formula's other structure higher. It rests on a stored DFT result in our DFT code's r²SCAN, shifted by a fit to the scale of our DFT code's r²SCAN+rVV10. Only the shift depends on a structure that a learned potential relaxed."]}, "run_times": {"this_property": ["Our DFT code, r²SCAN single point, 2 runs (8 atoms): 7 s (75 k-points) and 9 s (200 k-points) on 4 vCPUs (AMD EPYC).", "Our DFT code, r²SCAN single point with band energies, 3 runs (8 atoms): from 5 s (5×5×5 k-mesh, bands at 4 k-points) to 12 s (75 k-points, bands at 49 k-points) on 4 vCPUs (AMD EPYC), summing to 26 s.", "Our DFT code, HSE06 single point with band energies (8 atoms, 75 k-points, bands at 3 k-points): 39 s on 16 vCPUs (AMD EPYC).", "Our DFT code, r²SCAN DFPT Γ-point phonons, permittivity and Born charges with their ground state (8 atoms, 147 k-points, 8×8×8 k-mesh for the density and further k-points of its own for the field's response): 49 s on 16 vCPUs (AMD EPYC).", "pydefect, finite-size charge corrections, 23 runs: 2 to 4 s each on 4 vCPUs, summing to 50 s.", "Its runs, timed or not, include those on the perfect crystal, and the semilocal search for the defect's structures."]}}